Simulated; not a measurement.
{"property": "capture of carriers at a defect's level", "host": "β-Ga₂O₃", "formula": "Ga2O3", "space_group": "C2/m", "defect": "C on a site of O", "symbol": "C_O", "level": "(-1/-2)", "lies_on": "site 2 of O's 3 kinds (4 Ga at a mean 2.01 Å in the crystal)", "method": "Every value is calculated by DFT, and not measured, in our plane-wave PAW DFT code. Each is under its method's name: the screened hybrid HSE06; DD-r²SCAN, which is r²SCAN with a share of 1/ε∞ = 0.265 of unscreened exact exchange; the middle-range hybrid HISS; or plain r²SCAN, whose gap is too narrow. The cell has 170 sites, on r²SCAN's lattice, with one mean-value k-point and smooth cutoffs centred on 510 eV (HSE06 and HISS) and 540 eV (DD-r²SCAN and r²SCAN). Each charge's start came from a search of many sites, shapes and spins in r²SCAN and HSE06, on an earlier build. HSE06 relaxed those starts. To find two states that a downhill path joins, one charge's structure is then given the other charge and relaxed. Each method relaxed both states at those spins, and followed each along the line through the minima, with closed shells kept unpolarised. Lower electronic states were searched for at both minima's structures, and not at the other points. The points take a looser SCF tolerance than the default, which moved a test's energy by under 0.2 meV. Where the carrier leaves its orbital on the defect, the difference of the two curves is extended as a straight line. Levels have Kumagai and Oba's correction (Phys. Rev. B 89, 195205), and count from that method's own band edges. The ions beyond the cell are added, as a second vibration that a point charge displaces, to the relaxation energies, Huang–Rhys factors, light, barriers and cross-sections. Cross-sections follow Alkauskas, Yan and Van de Walle (Phys. Rev. B 90, 075202), on each method's anharmonic curves. All take HSE06's electron–phonon coupling with the bands within 26 meV of the edge, uncorrected for the cell's charge, and a point charge's Sommerfeld factor at HSE06's harmonic mean mass. That analysis is by our own code. There is no spin–orbit coupling, dispersion term, vibrational entropy or narrowing of the gap by vibrations.", "lab_check": {"result": "This kind missed most of the marks that were set before it was compared with measurements. Only its levels passed. The figures are HSE06's, mostly for Si, Ge and GaN, and no gate oxide or silicon nitride was checked.", "levels": "Passed in HSE06 and DD-r²SCAN, and missed in the other two. 55 of 57 were found, and missed by 0.13 eV on average (10% of the gap), and by up to 0.67. DD-r²SCAN's missed by 0.13, HISS's by 0.18 and r²SCAN's by 0.28. Differences within a host missed by 0.14 eV, which is 90% of their mean size, though those over 0.2 eV had the right sign in 93% of pairs. The only three in oxides (Ga₂O₃ and ZnO) were all about 0.4 eV too shallow (34 to 71% of their depth). HSE06's gaps of GaN and AlN are 8% too narrow, and the other hybrids' 5 to 16% too wide. Oxides' gaps may be further off.", "relaxation_energies": "Missed. 20 were too large by 0.17 eV on average (53% of the measured mean), as an offset and not a factor, and the other hybrids' were larger still. In GaN about 0.07 eV of that comes from how the measured ones are defined. Changes within a host were good to 28%, and those over 0.1 eV had the right sign in 96% of pairs. Ten phonon energies were 37% too low, largely as they leave out the ions beyond the cell.", "light": "Missed. All 16 energies were too low, by 0.45 eV on average (17%; DD-r²SCAN's missed by 12% and HISS's by 11%) and by up to 1.3 in ZnO, though changes over 0.2 eV within a host all had the right sign. Ten widths in GaN were within 11% on average, but their order was unreliable.", "cross_sections": "Missed badly. 30 of 44 got a value. The 16 that release under three times their relaxation energy were off by a median factor of 10, and by up to 10⁵. The other 14 were off by a median factor of about 6,000, and by up to 10¹⁰ or more, nearly all too low, as were all 7 at attractive centres.", "barriers": "Missed. The cross-sections' own had a value for only 11, which missed by 0.02 eV on average, or as much as their size. Of the 16 classical barriers on the curves, 8 were under 0.1 eV, and the rest were 0.12 to 2.3 eV. So a high barrier or a small cross-section here doesn't show that the real capture is slow."}, "known_error": "A random sample, of 69 levels of 25 defects, was repeated in HSE06 in a cell about twice as large, at one k-point. In gaps over 2 eV the levels moved by 0.3% of the gap on average, the relaxation energies by 1.5% of their mean and the barriers by 5% of theirs. In narrower gaps those were 1.3%, 7% and 27%, the last mostly in a few cases. Cross-sections typically moved under twofold, but at worst by over 10⁵ (in Ge). By the later, fuller set of those repeats, about one in nine distances between the minima, and one in seven Huang–Rhys factors, moved by 10% or more. Searching 26 crossings in all coordinates changed their barriers by about 20% of their mean, and lowered 5 by over 0.1 eV. In a small cell, VASP's HSE06 repeated 172 sums of the two relaxation energies to 0.3% of their mean in the wider gaps, and to 0.5% in the narrower. In one more it ended in another electronic state, and was 55% higher. A barrier that rests on an extended curve is rough. Searching 61 defects again, with three times the random moves, found a lower state at 7 of their 183 stable charges (4%).", "definitions": "Q is the mass-weighted distance along the straight line from the higher charge's minimum (x = 0) to the lower's (x = 1). A charge's relaxation energy is its energy at the other's structure above its own minimum. Its phonon energy is from the cell's curvature along Q about that minimum, and its Huang–Rhys factor counts the phonons in its relaxation. A barrier on the curves is the least classical energy at which the two states meet, with the carrier at its band's edge. Tunnelling or a crossing off the line can make a real activation energy far lower, and a repulsive centre's field adds to it. Marcus's is (released − λ)²/4λ, for the mean relaxation energy λ, where the two are within twofold. A capture is inverted if it releases more than the final charge's relaxation energy. Light's energies are vertical ones, between the level and that band's edge. They're given where they lie in the gap and both charges keep the carrier on the defect, and don't show that it glows. A width is at half height, for a Gaussian. It takes one vibration along the line for all those in the cell, and so is narrower than they would give wherever soft and stiff ones both take part. A cross-section is for direct capture by many phonons alone, into one final structure, and is the coefficient over √(3kT/m), with the density-of-states mass. It leaves out capture through excited or hydrogen-like states, other vibrations, Auger capture and light, so a real one can be far larger. The carrier is taken to be in its band, though many oxides trap holes by themselves. A host's atom between the sites, with an empty site beside it, has sometimes just swung aside by about 1 Å, with its bonds whole. A small v is a vacancy.", "notes_with_values_in_HSE06_unless_they_name_another_method": ["In this host HSE06 traps a hole with no defect, about 0.24 eV from its band's edge. So a defect binds one only by as much as its level is deeper than that.", "Some of these results are doubtful; see the notes after them."], "band_gap_eV": {"HSE06": 4.21, "DD-r²SCAN": 5.54, "HISS": 5.39, "r²SCAN": 3.02}, "level_above_valence_band_eV": {"HSE06": 3.27, "DD-r²SCAN": 4.11, "HISS": 3.98, "r²SCAN": 2.5}, "distance_between_the_minima_u½Å": {"HSE06": 2.2, "DD-r²SCAN": 2.26, "HISS": 2.3, "r²SCAN": 2.15}, "longest_move_of_an_atom_Å": {"HSE06": 0.12, "DD-r²SCAN": 0.13, "HISS": 0.14, "r²SCAN": 0.12}, "part_of_each_relaxation_energy_from_ions_beyond_the_cell_eV": 0.3, "states": [{"charge": -1, "net_spin_μB": 1, "structure_in_HSE06": "One C lies on a 4-fold site of O, with 4 Ga at 1.90 to 2.18 Å.", "relaxation_energy_eV": {"HSE06": 1.03, "DD-r²SCAN": 1.12, "HISS": 1.16, "r²SCAN": 0.94}, "phonon_energy_meV": {"HSE06": 35, "DD-r²SCAN": 36, "HISS": 36, "r²SCAN": 34}, "Huang_Rhys_factor": {"HSE06": 25.0, "DD-r²SCAN": 26.0, "HISS": 28.0, "r²SCAN": 23.0}}, {"charge": -2, "net_spin_μB": 0, "structure_in_HSE06": "One C lies on a 4-fold site of O, with 4 Ga at 1.87 to 1.96 Å.", "relaxation_energy_eV": {"HSE06": 1.14, "DD-r²SCAN": 1.25, "HISS": 1.31, "r²SCAN": 1.04}, "phonon_energy_meV": {"HSE06": 41, "DD-r²SCAN": 42, "HISS": 43, "r²SCAN": 39}, "Huang_Rhys_factor": {"HSE06": 24.0, "DD-r²SCAN": 26.0, "HISS": 27.0, "r²SCAN": 23.0}}], "electron_capture": {"reaction": "C_O(-1) + e⁻ → C_O(-2)", "centre": "repulsive", "energy_released_eV": {"HSE06": 0.94, "DD-r²SCAN": 1.43, "HISS": 1.41, "r²SCAN": 0.52}, "barrier_on_the_curves_eV": {"HSE06": 0.01, "DD-r²SCAN": 0.01, "HISS": 0.0, "r²SCAN": 0.06}, "Marcus's_barrier_eV": {"HSE06": 0.01, "DD-r²SCAN": 0.01, "HISS": 0.01, "r²SCAN": 0.05}, "emitted_light_eV": {"DD-r²SCAN": 0.18, "HISS": 0.1}, "absorbed_light_that_frees_the_carrier_eV": {"HSE06": 1.97, "DD-r²SCAN": 2.55, "HISS": 2.57, "r²SCAN": 1.47}, "doubts_on_the_cross_section": "The coupling along the line is very weak, as it is where symmetry forbids it, so other vibrations, or a band just past the edge, may carry the capture.", "direct_multiphonon_cross_section_at_300_K_cm²": {"HSE06": 7.7e-21, "DD-r²SCAN": 1.1e-20, "HISS": 1.2e-20, "r²SCAN": 1e-21}, "its_range_among_the_hybrids_in_decades": 0.2, "in_HSE06": {"coupling_eV_per_u½Å": 0.0003, "coupling_taken_at": "C_O(-2)", "Sommerfeld_factor_at_300_K": 0.029, "coefficient_at_300_K_cm³_per_s": 1.7e-13, "cross_section_cm²": {"150 K": 3.2e-21, "450 K": 1.1e-20}, "its_activation_energy_near_300_K_eV": 0.02}}, "hole_capture": {"reaction": "C_O(-2) + h⁺ → C_O(-1)", "centre": "attractive", "energy_released_eV": {"HSE06": 3.27, "DD-r²SCAN": 4.11, "HISS": 3.98, "r²SCAN": 2.5}, "barrier_rests_on_an_extended_curve_in": "HSE06, DD-r²SCAN and r²SCAN", "barrier_on_the_curves_eV": {"DD-r²SCAN": "over 2.5", "HISS": "not found, as too few points count"}, "Marcus's_barrier_eV": {"HSE06": 1.1, "DD-r²SCAN": 1.81, "HISS": 1.52, "r²SCAN": 0.58}, "emitted_light_eV": {"HSE06": 2.24, "DD-r²SCAN": 2.99, "HISS": 2.82, "r²SCAN": 1.56}, "its_width_at_0_K_eV": {"HSE06": 0.51, "DD-r²SCAN": 0.52, "HISS": 0.53, "r²SCAN": 0.48}, "absorbed_light_that_frees_the_carrier_eV": {"DD-r²SCAN": 5.36, "HISS": 5.29}, "doubts_on_the_cross_section": "In HSE06 the capture releases over three times its relaxation energy, where one vibration gives far too little, and other routes usually take over. An attractive centre often captures much faster through its hydrogen-like states.", "direct_multiphonon_cross_section_at_300_K_cm²": {"HSE06": 1.1e-24, "DD-r²SCAN": "under 1e-24", "r²SCAN": 1e-19}, "in_HSE06": {"coupling_eV_per_u½Å": 0.02, "coupling_taken_at": "C_O(-1)", "Sommerfeld_factor_at_300_K": 56.0, "coefficient_at_300_K_cm³_per_s": 6.4e-18, "cross_section_cm²": {"150 K": "under 1e-24", "450 K": 2e-23}}}, "agreement_between_methods": {"the_level_lies": {"in the gap's upper half": "HSE06, DD-r²SCAN, HISS and r²SCAN"}, "the_lower_barrier_on_the_curves_is": {"the electron's": "HSE06, DD-r²SCAN and r²SCAN"}, "the_electron's_capture_is": {"not inverted": "HSE06 and r²SCAN", "inverted": "DD-r²SCAN and HISS"}, "the_hole's_capture_is": {"inverted": "HSE06, DD-r²SCAN, HISS and r²SCAN"}, "range_of_λ_among_the_hybrids_as_percent_of_its_mean": 13}, "atoms_in_HSE06": {"orbital_that_takes_the_carrier": "By Löwdin's projections at x = 0.5 and one k-point, which can make like atoms differ, it has 55% on C1 (mostly p) and 9% on Ga4 (mostly p), and 1% on the half of the atoms that is furthest from the defect.", "bonds_and_near_distances_that_change_most_Å_from_-1_to_-2": ["Ga4–C1 2.182 → 1.954", "O3–Ga4 2.167 → 2.257", "Ga2–O2 2.258 → 2.340", "Ga4–O2 1.992 → 2.068", "O1–Ga4 1.940 → 2.009", "O3–Ga5 2.053 → 1.984"], "columns": "atom | place at x = 0, in Å from the defect's middle | move to x = 1, in Å | moments at x = 0 and 1, in μB | Bader charges likewise", "nearest_atoms": ["C1 | 0.00 0.00 0.00 | -0.01 0.08 0.09 | 0.53 0.00 | -1.35 -1.63", "Ga1 | 1.41 0.07 -1.27 | -0.05 0.02 0.07 | 0.04 0.00 | 1.77 1.72", "Ga2 | -1.80 0.11 -0.75 | 0.06 -0.03 -0.01 | 0.04 0.00 | 1.87 1.81", "Ga3 | -0.12 -1.38 1.46 | -0.02 0.02 -0.05 | 0.05 0.00 | 1.91 1.85", "Ga4 | -0.19 1.57 1.50 | 0.05 -0.06 -0.10 | 0.11 0.00 | 1.96 1.85", "O1 | -0.55 0.10 2.71 | -0.05 -0.02 0.03 | 0.01 0.00 | -1.34 -1.35", "O2 | -2.05 1.73 0.80 | -0.04 0.07 -0.01 | 0.02 0.00 | -1.35 -1.36", "O3 | 0.04 3.14 0.02 | 0.00 0.11 -0.04 | 0.03 0.00 | -1.34 -1.35", "Ga5 | -0.12 4.63 1.42 | 0.01 -0.02 -0.01 | 0.00 0.00 | 2.05 2.05"]}, "curves_in_HSE06": {"columns": "x | Q in u½Å | the cell's energy in eV above its own minimum, of C_O(-1) | of C_O(-2). Brackets mark a point that the curve leaves out, as one charge's electrons are changing their state there or before it, and a dash one that wasn't obtained.", "points": ["-1.96 | -4.31 | 2.589 | –", "-1.42 | -3.13 | 1.392 | (3.924)", "-0.92 | -2.02 | 0.593 | 2.764", "-0.44 | -0.96 | 0.136 | 1.657", "0.00 | 0.00 | 0.000 | 0.844", "0.25 | 0.55 | 0.046 | 0.488", "0.50 | 1.10 | 0.184 | 0.223", "0.75 | 1.65 | 0.416 | 0.058", "1.00 | 2.20 | 0.738 | 0.000", "1.39 | 3.06 | (1.380) | 0.155", "1.77 | 3.88 | – | 0.621", "2.13 | 4.67 | – | 1.425", "2.49 | 5.46 | – | 2.633"]}, "host_crystal": {"primitive_cell_Å": ["0.0000 3.0398 0.0000", "-1.3888 0.0000 5.6410", "6.1283 -1.5199 0.0022"], "supercell_matrix": [[-2, -2, -1], [-4, 1, 0], [1, -1, -2]], "nearest_image_Å": 12.6, "means_over_directions_in_r²SCAN": {"optical_permittivity": 3.78, "static_permittivity": 11.0, "mean_longitudinal_optical_phonon_meV": 80}, "masses_of_one_band_and_valley_in_HSE06": {"electron": {"density_of_states": 0.27, "harmonic_mean": 0.27}, "hole": {"density_of_states": 3.7, "harmonic_mean": 3.6}}}, "notes_on_the_results": {"notes_with_values_in_HSE06_unless_they_name_another_method": ["This C_O(-1) lies 0.68 eV above the lowest that was found at that charge, which lies on site 3 of O's 3 kinds (3 Ga at a mean 1.87 Å in the crystal). The level between the two charges' lowest states, which needs a change of site, is at 3.96 eV from the valence band's edge."]}, "run_times": ["HSE06 relaxation and search for lower electronic states in our DFT code, 4 runs (170 atoms): 21 to 33 s each on one H100.", "HSE06 in our DFT code: both charges' relaxations, the points of both curves, and the searches for lower electronic states (170 atoms): 188 s on one H100.", "HSE06 relaxation of the perfect supercell, and band edges in the primitive cell, in our DFT code (170 atoms): 19 s on one H200.", "HSE06 electron–phonon couplings with the band edges in our DFT code (170 atoms): 165 s on one H100.", "DD-r²SCAN in our DFT code: both charges' relaxations, the points of both curves, and the searches for lower electronic states (170 atoms): 369 s on one H100.", "DD-r²SCAN relaxation of the perfect supercell, and band edges in the primitive cell, in our DFT code (170 atoms): 17 s on one H200.", "HISS in our DFT code: both charges' relaxations, the points of both curves, and the searches for lower electronic states (170 atoms): 269 s on one H100.", "HISS relaxation of the perfect supercell, and band edges in the primitive cell, in our DFT code (170 atoms): 51 s on one H200.", "r²SCAN in our DFT code: both charges' relaxations, the points of both curves, and the searches for lower electronic states (170 atoms): 1,110 s on 32 vCPUs (Intel Xeon).", "r²SCAN relaxation of the perfect supercell, and band edges in the primitive cell, in our DFT code (170 atoms): 20 s on 32 vCPUs (AMD EPYC)."]}